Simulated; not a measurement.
{"formula": "LaS", "space_group": "Fm-3m", "property": "relaxed structure and ground state", "method": {"name": "r²SCAN+rVV10", "program": "dft", "in_general": "The crystal is relaxed with density functional theory in a plane-wave PAW code, using r²SCAN+rVV10, with spin. That is r²SCAN, a meta-GGA functional, with the nonlocal rVV10 term for dispersion forces. DFT starts from a learned potential's guess (PET-MAD or PET-OMat) where that lies near the starting structure, and from the starting structure too where the guess goes far. A few collinear magnetic orders are tried wherever a moment survives, and the relaxation keeps the starting symmetry unless such an order lowers it. All this is at 0 K, for perfectly ordered crystals, without zero-point energy, spin–orbit coupling or a Hubbard U."}, "structure": {"cell": {"a": 5.866}, "sites": [["La", "4a", 0, 0, 0], ["S", "4b", 0.5, 0.5, 0.5]], "relaxed_in": "r²SCAN+rVV10", "starting_structure": "a measured one from the Crystallography Open Database", "before_relaxation": {"space_group": "Fm-3m", "cell": {"a": 5.854}, "sites": [["La", "4a", 0, 0, 0], ["S", "4b", 0.5, 0.5, 0.5]]}}, "values": {"volume_Å3_per_atom": 25.23, "density_g_per_cm3": 5.63, "formation_energy_eV_per_atom": -2.466, "cohesive_energy_eV_per_atom": 6.12, "band_gap_eV": 0.0, "magnetic_order": "none"}, "measured": ["Measured at an unlisted temperature: a = 5.854 Å (High Temperature Science 2, 398, 1970; COD 1539531). The relaxed volume is 0.6% larger."], "notes_on_the_results": {"notes": ["Relaxed LaS: space group Fm-3m, 2 atoms in the primitive cell, 25.23 Å³ per atom, 5.63 g/cm³", "Neighbours: La has 6 S at 2.93 Å [LaS₆ octahedron]. S has 6 La at 2.93 Å.", "Formation energy: −2.466 eV per atom, from double hcp La (space group P6_3/mmc) and orthorhombic S₈ (space group Fddd).", "Cohesive energy: 6.12 eV per atom, from free atoms. The elements' own are La 4.23, S 3.08. The calculated values leave out spin–orbit coupling.", "Magnetism: no moments. No lower state came from starting with parallel spins.", "Band gap (r²SCAN+rVV10): none, so it is a metal. The density of states at the Fermi level, averaged over about 0.1 eV, is 0.57 per eV per atom."]}, "run_times": {"this_calculation": ["r²SCAN+rVV10 single point, 4 runs (2 atoms): from 4 s (6×6×6 k-mesh, spin-polarised) to 12 s (10×10×10 k-mesh, spin-polarised, light settings) on 4 vCPUs (Intel Xeon), summing to 26 s.", "r²SCAN+rVV10 relaxation, 2 runs (2 atoms): 6 s (16×16×16 k-mesh, 2 steps) and 10 s (12×12×12 k-mesh, 5 steps) on 4 vCPUs (Intel Xeon).", "r²SCAN+rVV10 single point with band energies (2 atoms, 1,024 k-points, bands at 145 k-points): 4 s on 4 vCPUs (Intel Xeon).", "Together these used 3.1 vCPU-minutes."]}}